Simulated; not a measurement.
{"formula": "MgHg4S5", "space_group": "I-4m2", "property": "electronic permittivity and Born charges", "method": {"name": "HSE06 perturbation theory, with the ions held, on the structure from r²SCAN+rVV10", "program": "dft", "known_error": "In our tests of HSE06 on 19 crystals without moments, the electronic permittivity was typically 2% from the measured one, and at worst 35% too low."}, "notes": ["The structure's stability wasn't tested in HSE06.", "The remaining notes are on the crystal's structure and ground state.", "The ground state's two gaps alone don't show whether spin–orbit coupling has inverted the bands."], "caution": "Some of these results are doubtful; see the notes after them.", "values": {"electronic_permittivity": null, "refractive_index": null, "principal_refractive_indices": null, "birefringence": null, "reflectance_below_the_gap": null, "electronic_polarisability_Å3_per_formula_unit": null, "electronic_permittivity_tensor": null, "born_charges_e": null}, "structure": {"cell": {"a": 4.144, "c": 29.047}, "sites": [["Mg", "2a", 0, 0, 0], ["Hg", "4e", 0, 0, 0.1988], ["Hg", "4e", 0, 0, 0.4037], ["S", "2c", 0, 0.5, 0.25], ["S", "4f", 0, 0.5, 0.0448], ["S", "4f", 0, 0.5, 0.6476]], "relaxed_in": "r²SCAN+rVV10", "starting_structure": "a calculated one, made by putting other elements into a structure from the Materials Project or the Crystallography Open Database and relaxing it with the learned potential PET-OMat"}, "ground_state": {"method": "r²SCAN+rVV10", "program": "dft", "energy_above_hull_meV_per_atom": 50, "magnetic_order": "none"}, "notes_on_the_results": {"notes": ["The numbers that follow are only as calculated, and are too unsure to count as results. The response to a field didn't converge with the k-points of our usual mesh, and no finer one was run.", "Electronic permittivity ε∞, with the ions held: 6.78 in the plane of a and b and 6.38 along c, with a mean of 6.65. Well below the gap and above the vibrations, the mean gives a refractive index of 2.578, and the birefringence is 0.079, with the lower index for a field along c.", "Born charges in e, as means over directions: Mg +2.12 (principal values +1.85, +1.85 and +2.65), Hg1 +2.68 (principal values +2.38, +2.82 and +2.83), Hg2 +2.70, S1 −2.64 (principal values −2.79, −2.79 and −2.35), S2 −2.50 (principal values −2.74, −2.73 and −2.04), S3 −2.61.", "Where the gap without exact exchange is narrow or closed, as it is here, HSE06's electronic permittivity can be far off.", "Spin–orbit coupling may invert the bands, and these values, which leave it out, could then be far off.", "The remaining notes are on the crystal's structure and ground state.", "In r²SCAN+rVV10, a gap as narrow as this crystal's is often half the real one, or less."]}, "run_times": {"this_property": ["HSE06 single point (10 atoms, 49 k-points): 30 s on 16 vCPUs (AMD EPYC).", "HSE06 DFPT permittivity and Born charges with their ground state (10 atoms, 49 k-points): 10 min on 32 vCPUs (AMD EPYC).", "Together these used 5.6 vCPU-hours."]}}